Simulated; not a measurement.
{"material": "amorphous TiO₂", "defect": "S in place of Ti", "method": "These results are calculated by density functional theory, in the hybrid HSE06 unless a key names another functional. The film is modelled by 6 periodic cells, with no surface, which were chosen from 8 for a low energy and a wide gap. First the learned potential PET-MAD-S 1.6 quenched them from the melt at about 50 K/ps, with springs to keep hot anions from pairing. r²SCAN then aged each by keeping whichever of over 100 local disturbances lowered it, and r²SCAN+rVV10 relaxed it to zero stress. Plain r²SCAN then relaxed its atoms once more. Each site is a random Ti atom of a cell. The film only relaxes about the defect, and isn't melted or annealed with it, so an impurity that was there during growth may be bonded otherwise. Our plane-wave PAW DFT code relaxed each charge at fixed volume and spin, first in r²SCAN (500 eV) from distorted starts and from the neighbouring charges' structures, and then in HSE06 (450 eV) from the best of those, at Γ. Spin–orbit coupling and zero-point motion are left out. Charged cells have Kumagai and Oba's correction, and vertical levels that of Gake et al., both in our own code, with the film's dielectric constants from perturbation theory in r²SCAN, at Γ in one to three of its cells.", "known_error": "In our tests, mostly on vacancies, H and main-group guests in oxides and nitrides, a site's thermodynamic level in HSE06 moved by 0.05 eV in VASP at the same structures (root mean square), by 0.2 in a cell four times as large, and by 0.2 with 60% more starts, which moved a mean of six sites by 0.1. Most hardly moved, and a few by 1 eV or more. Those starts moved HSE06's vertical levels by 0.4 eV, and formation energies in both HSE06 and r²SCAN by 0.2, apart from two sites in Si₃N₄. Where we compared them, HSE06's gaps of such cells lay from about 1.5 eV under measured ones (SiO₂ and AlN) to about 1 over (Nb₂O₅), so whether a level near an edge is in a real film's gap isn't settled.", "check_against_measurements": "In HSE06, eleven vertical levels in amorphous oxides were 0.9 eV from measured absorption, photoemission and detrapping energies (root mean square), which misses our bar of 0.6, though an absorption also has the attraction that these leave out. The error in a change was 1.2 eV, against 2.1 for predicting none. HSE06's thermodynamic levels in two silicate glasses failed against redox potentials in melts: under 80% of pairs were in order, and changes were worse than predicting none. A melt compensates each charge and these cells don't, and the errors follow the defect's charge, by about 1 eV for each unit.", "definitions": "A level is the Fermi level at which two relaxed charges are equal in energy, whatever barrier lies between them. A vertical level keeps the atoms of its first charge, and has no attraction between electron and hole. Each method's edges are its own highest filled and lowest empty levels of the same cell with nothing added. They can be tail states, and they and the film's own traps can lie on the miscoordinated atoms that a fast quench leaves. U is the level at which a charge gains an electron less that at which it loses one. It is given only at sites where every carrier is on or beside the defect, and the spin on the S changes in both steps with no bond between anions made or broken, so its mean needn't be the difference of the mean levels. A carrier counts as spread if under about half of it lies in a sphere of 15 atoms' volume. So small a cell can't hold a shallow, hydrogen-like state. A state with no unpaired electron is spin-restricted. Each method has its own state of each charge, which is the lowest that it found, except that one with a spread carrier has to be 0.7 eV lower to count, and one with a carrier trapped elsewhere 0.5 eV. Charges that weren't tried can be lower, as the film itself can trap further carriers. A bond is any contact within 0.45 Å of the covalent radii's sum that no third atom bridges at over 80°. Formation energies have the Fermi level at the method's own valence edge, and exchange atoms with orthorhombic S₈ and ω-Ti. They leave out what the glass itself gained, where undoing the defect shows a gain. If the S held all the change, its formal valence would be the charge plus 4. An atom's spin or share is that in its Voronoi cell.", "charges_tried": ["+2", "+1", "0", "−1"], "site": "1 of 6", "place_angstrom": [6.24, 6.41, 10.04], "bonds_of_the_Ti_that_was_there_in_r2scan": "O at 1.79, O at 1.85, O at 1.95, O at 1.98, O at 2.00, O at 2.19 Å", "the_host_cells_atoms_by_number_of_bonds_in_r2scan": {"O": {"2": 14, "3": 55, "4": 3}, "Ti": {"4": 1, "5": 11, "6": 22, "7": 2}}, "structure_before_relaxing_made_from_the_r2scan_host": {"lattice_angstrom": [[10.664, 0.099, 0.021], [0.099, 10.546, 0.112], [0.021, 0.118, 11.075]], "positions_angstrom": {"O1": [8.8, 3.4, 10.56], "O2": [9.72, 7.33, 10.16], "O3": [4.75, 6.49, 8.78], "O4": [3.1, 1.81, 10.62], "O5": [5.94, 9.86, 2.09], "O6": [5.13, 2.06, 8.07], "O7": [6.82, 10.5, 8.27], "O8": [3.29, 4.92, 2.75], "O9": [7.16, 10.32, 5.16], "O10": [10.29, 5.09, 1.02], "O11": [1.79, 2.48, 8.04], "O12": [2.86, 7.14, 7.31], "O13": [4.77, 0.85, 5.67], "O14": [10.26, 10.37, 5.11], "O15": [7.7, 7.9, 4.35], "O16": [4.46, 7.49, 2.28], "O17": [3.17, 9.18, 0.49], "O18": [6.52, 1.99, 11.0], "O19": [8.03, 10.03, 11.21], "O20": [10.56, 7.24, 7.83], "O21": [1.97, 7.42, 9.89], "O22": [2.68, 9.36, 2.98], "O23": [3.44, 0.05, 8.22], "O24": [3.84, 6.53, 4.94], "O25": [1.55, 10.35, 9.68], "O26": [4.18, 1.03, 3.21], "O27": [5.15, 9.0, 4.48], "O28": [8.65, 10.0, 3.05], "O29": [1.54, 6.83, 1.8], "O30": [9.84, 3.79, 7.91], "O31": [1.67, 1.27, 3.7], "O32": [7.6, 3.96, 4.65], "O33": [9.68, 2.14, 3.57], "O34": [9.09, 7.87, 1.73], "O35": [2.23, 4.7, 11.14], "O36": [9.08, 6.11, 3.54], "O37": [8.79, 5.57, 6.03], "O38": [9.51, 9.46, 8.94], "O39": [1.17, 9.17, 7.6], "O40": [0.3, 9.16, 2.86], "O41": [4.83, 3.27, 4.34], "O42": [8.1, 3.45, 1.87], "O43": [4.47, 4.78, 6.66], "O44": [0.3, 9.07, 0.34], "O45": [8.47, 1.62, 6.17], "O46": [6.2, 7.94, 11.08], "O47": [2.41, 3.32, 5.16], "O48": [3.74, 4.14, 9.2], "O49": [6.92, 1.63, 3.42], "O50": [5.19, 10.28, 10.47], "O51": [0.47, 2.68, 10.43], "O52": [5.61, 3.86, 1.54], "O53": [7.49, 5.64, 0.33], "O54": [6.21, 4.44, 9.73], "O55": [10.56, 7.53, 4.98], "O56": [2.18, 8.62, 5.2], "O57": [6.32, 6.72, 5.97], "O58": [9.71, 1.13, 1.04], "O59": [5.24, 8.75, 7.02], "O60": [1.5, 4.92, 8.7], "O61": [6.12, 5.5, 3.34], "O62": [4.41, 6.05, 11.19], "O63": [0.78, 4.79, 3.56], "O64": [0.85, 3.05, 1.94], "O65": [8.29, 8.88, 6.92], "O66": [8.31, 1.38, 9.09], "O67": [10.45, 3.67, 5.52], "O68": [1.2, 5.61, 6.14], "O69": [10.38, 1.09, 7.86], "O70": [7.39, 6.85, 8.74], "O71": [2.15, 0.57, 5.9], "O72": [7.06, 3.81, 7.34], "Ti73": [9.82, 2.92, 1.1], "Ti74": [3.1, 5.91, 9.79], "Ti75": [6.64, 3.42, 3.13], "Ti76": [5.33, 3.8, 8.12], "Ti77": [3.32, 10.65, 10.24], "Ti78": [4.73, 5.55, 1.94], "Ti79": [8.93, 7.76, 8.34], "Ti80": [7.44, 5.97, 4.61], "Ti81": [0.98, 4.05, 7.27], "Ti82": [3.41, 1.68, 4.71], "Ti83": [3.72, 8.1, 3.95], "Ti84": [9.38, 8.11, 3.58], "Ti85": [5.81, 10.7, 3.7], "Ti86": [1.64, 8.59, 1.57], "Ti87": [0.62, 2.85, 3.87], "Ti88": [0.65, 8.61, 9.5], "Ti89": [4.6, 6.89, 6.95], "Ti90": [1.29, 10.05, 4.34], "Ti91": [9.83, 2.5, 9.2], "Ti92": [1.54, 0.41, 7.6], "Ti93": [1.39, 4.95, 1.73], "Ti94": [1.28, 7.54, 6.52], "Ti95": [9.12, 6.42, 0.58], "Ti96": [3.77, 4.58, 4.9], "Ti97": [5.05, 0.29, 7.38], "Ti98": [10.35, 5.62, 4.93], "Ti99": [9.4, 9.91, 1.3], "Ti100": [5.06, 8.83, 0.93], "Ti101": [8.68, 0.77, 4.37], "Ti102": [2.23, 3.2, 9.84], "Ti103": [8.46, 3.6, 6.33], "Ti104": [6.75, 8.65, 5.86], "Ti105": [7.0, 3.58, 0.18], "Ti106": [6.84, 0.49, 10.09], "Ti107": [8.76, 10.77, 7.73], "S108": [6.24, 6.41, 10.04]}}, "gap_in_hse06_ev": 4.27, "gap_in_r2scan_ev": 3.01, "levels": [{"charges": "+2/+1", "above_valence_edge_in_hse06_ev": 3.3, "below_conduction_edge_in_hse06_ev": 0.97, "above_valence_edge_in_r2scan_ev": 2.91, "notes_on_hse06": ["Here a carrier lies mainly on the film's atoms beyond the defect's first neighbours at charge +1, in a trap that the film has anyway or that the defect made."]}, {"charges": "+1/0", "above_valence_edge_in_hse06_ev": 2.39, "below_conduction_edge_in_hse06_ev": 1.88, "above_valence_edge_in_r2scan_ev": 1.2, "notes_on_hse06": ["Here a carrier lies mainly on the film's atoms beyond the defect's first neighbours at charge +1, in a trap that the film has anyway or that the defect made."]}, {"charges": "0/−1", "above_valence_edge_in_hse06_ev": 3.51, "below_conduction_edge_in_hse06_ev": 0.75, "above_valence_edge_in_r2scan_ev": 3.18, "notes_on_hse06": ["Here a carrier lies mainly on the film's atoms beyond the defect's first neighbours at charge −1, in a trap that the film has anyway or that the defect made."]}, {"charges": "+2/0", "above_valence_edge_in_hse06_ev": 2.85, "below_conduction_edge_in_hse06_ev": 1.42, "above_valence_edge_in_r2scan_ev": 2.05}], "vertical_levels": [{"from_charge": "0", "to_charge": "+1", "above_valence_edge_in_hse06_ev": 0.63, "below_conduction_edge_in_hse06_ev": 3.64}], "states_in_hse06": [{"charge": "+2", "unpaired_electrons": 0, "lowest_of_the_charges_tried_at_fermi_levels": "below 2.85 eV", "formation_energy_in_r2scan_ev": 3.77, "correction_included_in_hse06_ev": 0.03, "bonds_of_the_added_S": "O at 1.46, O at 1.46, O at 1.48, O at 1.50 Å", "other_minima": [{"uncorrected_energy_over_this_in_hse06_ev": 0.07, "unpaired_electrons": 0}], "unpaired_electrons_tried_in_either_method": [0], "starts": {"HSE06": 2, "r²SCAN": 9}, "largest_force_ev_per_angstrom": 0.016, "relaxed_positions_of_atoms_that_moved_over_0.15_angstrom": {"O2": [9.21, 7.04, 10.14], "O3": [4.79, 6.73, 8.81], "O5": [5.79, 9.8, 2.02], "O6": [4.85, 2.2, 7.61], "O7": [6.73, 10.76, 8.23], "O13": [4.8, 0.73, 5.46], "O16": [4.6, 7.46, 2.23], "O18": [6.36, 2.37, 10.49], "O19": [7.89, 10.24, 11.27], "O42": [8.05, 3.24, 1.83], "O46": [6.16, 7.55, 10.63], "O53": [7.46, 5.56, 0.86], "O54": [6.33, 5.21, 9.76], "O62": [4.14, 6.1, 11.32], "O65": [8.28, 8.99, 7.04], "O70": [7.11, 7.07, 8.49], "O71": [2.25, 0.7, 5.96], "Ti74": [2.99, 5.91, 9.98], "Ti76": [5.21, 3.8, 7.98], "Ti79": [9.0, 7.81, 8.48], "Ti88": [0.77, 8.77, 9.46], "Ti89": [4.52, 6.91, 6.68], "Ti95": [9.0, 6.37, 0.74], "Ti96": [3.8, 4.57, 4.74], "Ti97": [5.02, 0.24, 7.22], "Ti105": [7.12, 3.77, 0.3], "Ti106": [6.78, 0.73, 10.03], "S108": [6.13, 6.64, 9.49]}}, {"charge": "+1", "unpaired_electrons": 1, "carriers": "some trapped elsewhere in the film", "formation_energy_in_r2scan_ev": 6.68, "correction_included_in_hse06_ev": 0.0, "bonds_of_the_added_S": "O at 1.46, O at 1.47, O at 1.48, O at 1.49 Å", "atoms_with_most_spin": [{"atom": "Ti89", "spin": 0.83, "from_the_added_atom_angstrom": 3.3, "bonds": "O at 1.89, O at 2.00, O at 2.01, O at 2.08, O at 2.13, O at 2.22 Å"}], "other_minima": [{"uncorrected_energy_over_this_in_hse06_ev": 0.61, "unpaired_electrons": 1, "carriers": "on or beside the defect"}], "unpaired_electrons_tried_in_either_method": [1], "starts": {"HSE06": 2, "r²SCAN": 23}, "largest_force_ev_per_angstrom": 0.032, "relaxed_positions_of_atoms_that_moved_over_0.15_angstrom": {"O2": [9.48, 7.2, 10.15], "O3": [4.93, 6.72, 8.72], "O5": [6.02, 9.15, 1.8], "O6": [4.89, 2.16, 7.66], "O7": [6.65, 10.78, 8.28], "O12": [2.78, 6.9, 7.55], "O13": [4.2, 0.73, 5.59], "O14": [9.95, 9.93, 4.99], "O15": [7.81, 7.92, 4.48], "O16": [4.28, 7.46, 2.42], "O18": [6.37, 2.35, 10.62], "O19": [7.91, 10.28, 11.26], "O20": [10.36, 7.29, 7.63], "O21": [1.81, 7.45, 9.95], "O22": [2.58, 9.31, 3.08], "O24": [3.64, 6.48, 4.87], "O26": [4.68, 0.74, 2.91], "O27": [5.28, 8.94, 4.33], "O28": [8.39, 10.02, 2.99], "O31": [1.93, 1.17, 3.63], "O33": [9.93, 1.89, 3.79], "O39": [1.23, 9.11, 7.73], "O40": [0.24, 9.3, 2.84], "O41": [4.93, 3.16, 4.09], "O42": [8.18, 3.33, 1.82], "O43": [4.49, 4.71, 6.43], "O46": [6.43, 7.64, 10.36], "O47": [2.55, 3.25, 4.86], "O48": [3.77, 4.31, 9.1], "O49": [7.07, 1.55, 3.35], "O53": [7.65, 5.63, 0.74], "O54": [6.25, 5.13, 9.84], "O55": [10.7, 7.45, 4.92], "O56": [2.16, 8.68, 5.34], "O59": [5.18, 8.9, 6.92], "O62": [4.53, 6.56, 11.44], "O65": [8.08, 9.0, 7.14], "O69": [10.32, 1.08, 8.0], "O70": [7.31, 6.65, 8.41], "O71": [1.28, 0.54, 5.89], "Ti74": [2.71, 6.07, 9.21], "Ti75": [6.71, 3.27, 3.14], "Ti76": [5.18, 3.79, 7.9], "Ti81": [0.84, 3.96, 7.17], "Ti82": [3.74, 1.62, 4.16], "Ti84": [9.43, 8.23, 3.67], "Ti85": [6.25, 10.25, 3.29], "Ti87": [0.8, 2.76, 3.87], "Ti88": [0.66, 8.85, 9.6], "Ti89": [4.56, 6.79, 6.63], "Ti95": [9.18, 6.44, 0.75], "Ti96": [3.79, 4.52, 4.64], "Ti97": [4.88, 0.22, 7.23], "Ti100": [4.88, 8.34, 0.72], "Ti105": [7.16, 3.84, 0.29], "Ti106": [6.68, 0.7, 10.08], "Ti107": [8.64, 10.81, 7.82], "S108": [6.24, 6.55, 9.41]}}, {"charge": "0", "unpaired_electrons": 0, "carriers": "on or beside the defect", "lowest_of_the_charges_tried_at_fermi_levels": "above 2.85 eV and below 3.51 eV", "formation_energy_in_r2scan_ev": 7.88, "bonds_of_the_added_S": "O at 1.52, O at 1.53, O at 1.62 Å", "other_minima": [{"uncorrected_energy_over_this_in_hse06_ev": 0.12, "unpaired_electrons": 0}, {"uncorrected_energy_over_this_in_hse06_ev": 1.91, "unpaired_electrons": 0, "carriers": "some trapped elsewhere in the film"}], "unpaired_electrons_tried_in_either_method": [0, 2], "starts": {"HSE06": 3, "r²SCAN": 46}, "largest_force_ev_per_angstrom": 0.035, "relaxed_positions_of_atoms_that_moved_over_0.15_angstrom": {"O3": [4.71, 6.41, 8.56], "O5": [6.01, 9.26, 1.82], "O6": [5.0, 2.1, 7.87], "O7": [6.67, 10.58, 8.3], "O12": [2.74, 6.95, 7.4], "O13": [4.29, 0.79, 5.67], "O14": [9.96, 9.86, 5.02], "O15": [7.79, 7.91, 4.48], "O16": [4.23, 7.5, 2.45], "O18": [6.51, 1.75, 11.25], "O20": [10.36, 7.24, 7.59], "O26": [4.71, 0.82, 2.98], "O27": [5.3, 8.97, 4.34], "O28": [8.42, 9.98, 3.0], "O31": [2.01, 1.22, 3.68], "O33": [10.04, 1.76, 3.85], "O35": [2.32, 4.58, 11.27], "O39": [1.19, 9.09, 7.73], "O40": [0.24, 9.31, 2.83], "O41": [4.98, 3.23, 4.15], "O43": [4.53, 4.76, 6.5], "O46": [6.52, 7.98, 10.5], "O47": [2.6, 3.3, 4.91], "O48": [3.65, 4.22, 9.07], "O49": [7.15, 1.57, 3.36], "O50": [5.13, 10.1, 10.45], "O52": [5.75, 3.95, 1.53], "O53": [7.63, 5.83, 0.18], "O54": [6.19, 3.95, 9.7], "O55": [10.72, 7.43, 4.88], "O56": [2.14, 8.73, 5.32], "O59": [5.1, 8.74, 6.91], "O62": [4.7, 6.6, 11.51], "O65": [8.08, 8.91, 7.09], "O66": [8.2, 1.34, 9.18], "O69": [10.27, 1.06, 8.04], "O70": [7.59, 6.56, 8.89], "O71": [1.26, 0.54, 5.91], "Ti74": [2.87, 6.1, 9.04], "Ti75": [6.79, 3.3, 3.11], "Ti81": [0.84, 3.98, 7.25], "Ti82": [3.79, 1.7, 4.24], "Ti85": [6.28, 10.32, 3.3], "Ti87": [0.84, 2.76, 3.9], "Ti92": [1.39, 0.48, 7.64], "Ti95": [9.35, 6.51, 0.62], "Ti96": [3.87, 4.58, 4.77], "Ti97": [4.9, 0.32, 7.33], "Ti100": [4.93, 8.39, 0.71], "Ti102": [2.26, 3.33, 9.91], "Ti105": [6.93, 3.38, 0.13], "Ti106": [6.78, 0.35, 10.19], "Ti107": [8.61, 10.77, 7.83], "S108": [6.66, 6.52, 10.11]}}, {"charge": "−1", "unpaired_electrons": 1, "carriers": "some trapped elsewhere in the film", "lowest_of_the_charges_tried_at_fermi_levels": "above 3.51 eV", "formation_energy_in_r2scan_ev": 11.06, "correction_included_in_hse06_ev": 0.07, "bonds_of_the_added_S": "O at 1.53, O at 1.54, O at 1.58 Å", "atoms_with_most_spin": [{"atom": "Ti89", "spin": 0.83, "from_the_added_atom_angstrom": 3.3, "bonds": "O at 1.89, O at 2.02, O at 2.04, O at 2.07, O at 2.08, O at 2.21 Å"}], "other_minima": [{"uncorrected_energy_over_this_in_hse06_ev": 0.65, "unpaired_electrons": 1, "carriers": "on or beside the defect"}], "unpaired_electrons_tried_in_either_method": [1], "starts": {"HSE06": 2, "r²SCAN": 41}, "largest_force_ev_per_angstrom": 0.026, "relaxed_positions_of_atoms_that_moved_over_0.15_angstrom": {"O3": [4.83, 6.71, 8.75], "O5": [6.04, 9.23, 1.81], "O6": [4.95, 2.1, 7.91], "O7": [6.69, 10.7, 8.33], "O12": [2.76, 6.92, 7.48], "O13": [4.31, 0.82, 5.68], "O14": [10.0, 9.88, 5.0], "O15": [7.83, 7.91, 4.47], "O16": [4.26, 7.51, 2.43], "O18": [6.65, 1.96, 11.22], "O20": [10.28, 7.28, 7.54], "O24": [3.7, 6.5, 4.89], "O26": [4.71, 0.79, 2.96], "O27": [5.3, 8.97, 4.34], "O28": [8.44, 9.98, 2.99], "O31": [2.02, 1.19, 3.67], "O33": [10.04, 1.79, 3.82], "O39": [1.2, 9.08, 7.74], "O41": [5.0, 3.19, 4.11], "O42": [8.33, 3.41, 1.92], "O43": [4.53, 4.73, 6.47], "O46": [6.16, 8.14, 10.23], "O47": [2.62, 3.28, 4.87], "O48": [3.68, 4.34, 9.04], "O49": [7.15, 1.54, 3.31], "O52": [5.78, 3.96, 1.52], "O53": [7.69, 5.6, 0.46], "O54": [6.23, 4.05, 9.63], "O55": [10.73, 7.42, 4.87], "O56": [2.15, 8.69, 5.33], "O59": [5.2, 8.91, 6.93], "O60": [1.34, 4.97, 8.74], "O61": [6.09, 5.62, 3.43], "O62": [4.65, 6.62, 11.47], "O65": [8.1, 9.01, 7.08], "O67": [10.6, 3.61, 5.53], "O69": [10.3, 1.08, 8.01], "O70": [7.23, 6.81, 8.57], "O71": [1.31, 0.52, 5.91], "O72": [7.01, 3.73, 7.17], "Ti74": [2.76, 6.1, 9.12], "Ti75": [6.82, 3.27, 3.05], "Ti81": [0.83, 3.97, 7.21], "Ti82": [3.81, 1.68, 4.24], "Ti85": [6.28, 10.31, 3.29], "Ti87": [0.87, 2.76, 3.87], "Ti88": [0.61, 8.77, 9.6], "Ti89": [4.62, 6.79, 6.69], "Ti96": [3.9, 4.56, 4.71], "Ti97": [4.91, 0.24, 7.33], "Ti100": [4.9, 8.42, 0.71], "Ti102": [2.27, 3.37, 9.88], "Ti105": [7.04, 3.73, 0.07], "Ti106": [6.78, 0.56, 10.23], "Ti107": [8.61, 10.8, 7.83], "S108": [6.13, 6.72, 9.66]}}]}